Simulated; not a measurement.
{"formula": "V2FeRh", "space_group": "P4/mmm", "property": "electric field gradients and quadrupole couplings", "method": {"name": "r²SCAN", "program": "dft", "known_error": "In our tests on 74 crystals, none a known magnet or with a U, 83 quadrupole couplings lay typically 10% from the measured ones, but small ones can be far off, and in four salts with nearly degenerate d orbitals Fe's Mössbauer splittings were mostly 1.6 to 3 times too large."}, "notes": ["The gradients are for atoms at rest. Vzz is the tensor's principal value of largest size. A coupling is the size of eQVzz/h, for the isotope's tabulated quadrupole moment Q (Stone, IAEA, INDC(NDS)-0833, 2021).", "The gradients are those of the magnetic state, whose order, uneven filling of the orbitals or slight distortion can give a site a gradient or an asymmetry that the structure's symmetry forbids. Where it makes a site's atoms differ, the largest is given. An NQR line leaves out the hyperfine field of that order, which would split it.", "The remaining notes are on the crystal's structure and ground state.", "r²SCAN puts the magnetic metals Cr, Fe and Co too low in energy beside many of their compounds, so one that has been made can seem unstable, most of all where that element is among its competing phases.", "r²SCAN can give a metal moments that are too large, or that the real one lacks, and can choose the wrong order."], "caution": "Some of these results are doubtful; see the notes after them.", "values": {"sites": {"V": {"Vzz_1e21_V_per_m2": 0.64, "asymmetry": 0.0, "Vzz_axis": "along c", "isotope": "51V", "quadrupole_coupling_size_MHz": 0.799, "highest_NQR_line_MHz": 0.171}, "Fe": {"Vzz_1e21_V_per_m2": 1.43, "asymmetry": 0.0}, "Rh": {"Vzz_1e21_V_per_m2": 0.32, "asymmetry": 0.0}}}, "structure": {"cell": {"a": 2.926, "c": 6.171}, "sites": [["V", "2g", 0, 0, 0.2344], ["Fe", "1c", 0.5, 0.5, 0], ["Rh", "1d", 0.5, 0.5, 0.5]], "relaxed_in": "r²SCAN", "starting_structure": "a calculated one from the Alexandria database"}, "ground_state": {"method": "r²SCAN", "program": "dft", "energy_above_hull_meV_per_atom": 121, "magnetic_order": "ferrimagnetic"}, "notes_on_the_results": {"notes": ["By Löwdin's projections, V's d orbitals hold 3.88 electrons, and dxy + dx²−y² − (dxz + dyz)/2 − dz² is +0.06, with z along the axis of Vzz. These counts move charge from anions to cations, so they compare only between sites with like neighbours, and to about 0.03 electron. A positive imbalance makes Vzz more positive, but uneven p orbitals, which aren't counted, often outweigh it.", "At Fe and Rh, a coarser mesh of k-points may change the gradient by up to a quarter, or by 0.04 × 10²¹ V/m² where it is small."]}, "run_times": {"this_property": ["r²SCAN single point with electric field gradients, 2 runs (4 atoms, spin-polarised): 38 s (7,056 k-points) and 81 s (18,772 k-points) on 16 vCPUs.", "r²SCAN single point (4 atoms, 4,046 k-points, spin-polarised): 97 s on 4 vCPUs (AMD EPYC).", "Together these used 38 vCPU-minutes."]}}